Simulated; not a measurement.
{"formula": "MgCu3Au4", "space_group": "Pmma", "property": "orbital make-up of the electronic states", "method": {"name": "r²SCAN, with Löwdin's projections of the states", "program": "our DFT code", "known_error": "In our tests on 61 crystals, our DFT code and VASP agreed within 0.05 eV on a centre and 1 point on a share nine times in ten, but another choice of orbitals often changes a share by 10 to 60% of itself, and typically moves a centre by 0.1 eV, or by 0.3 for an early metal's d and 0.7 for a metal's p."}, "notes": ["Our DFT code projects the states on free atoms' orbitals, made orthogonal by Löwdin's method, and our own script averages over energy, so counts and shares are approximate.", "A shell's centre is the mean energy of the middle 80% of its filled states, over all its element's atoms, and its marks are the means around their 10% and 90% points. Its count includes its share of the bonds, so a formally empty shell has one too.", "Energies are from the Fermi level, and states are counted down to −12 eV. A shell may have gaps between its marks, so its centre is a mean and needn't be a level. Weight in a distant band can pull a mark far out, and the centre too.", "Densities of states are of both spins, and are converged to about 5%, except beside narrow peaks and in dips. Those at the Fermi level are averaged over about 0.1 eV, so beside a steep edge they take in its tail.", "These states are calculated without spin–orbit coupling, which would split Au 5d."], "caution": "Some of these results are doubtful; see the notes after them.", "values": {"filled_shells": {"Cu 3d": {"electrons_per_atom": 9.8, "centre_eV": -2.49, "lower_mark_eV": -4.3, "upper_mark_eV": -1.8}, "Au 5d": {"electrons_per_atom": 9.8, "centre_eV": -4.92, "lower_mark_eV": -6.4, "upper_mark_eV": -2.7}}, "states_at_the_fermi_level_per_eV_per_atom": 0.29, "mean_states_per_eV_per_atom_in_ranges_from_the_fermi_level": {"−1.5 to 0 eV": 0.33, "−0.3 to 0 eV": 0.3, "0 to 0.3 eV": 0.25, "0 to 1.5 eV": 0.25}, "shares_at_the_fermi_level_percent": {"Cu 3d": 14, "Au 5d": 13, "the rest": 73}, "states_at_the_fermi_level_per_eV_per_atom_of_its_element": {"Cu 3d": 0.11, "Au 5d": 0.076}}, "structure": {"cell": {"a": 9.033, "b": 5.775, "c": 4.645}, "sites": [["Mg", "2a", 0, 0, 0], ["Cu", "2b", 0, 0.5, 0], ["Cu", "2e", 0.25, 0, 0.3968], ["Cu", "2f", 0.25, 0.5, 0.3821], ["Au", "4h", 0, 0.2549, 0.5], ["Au", "4k", 0.25, 0.2551, 0.8938]], "relaxed_in": "r²SCAN", "starting_structure": "a calculated one from the Alexandria database"}, "ground_state": {"method": "r²SCAN", "program": "our DFT code", "energy_above_hull_meV_per_atom": 32, "magnetic_order": "none"}, "notes_on_the_results": {"notes": ["Within 1.5 eV of the Fermi level the density of states, per eV and atom and averaged over about 0.1 eV, is highest (0.46) at the lower end of that range. Within 1.5 eV of the Fermi level it is lowest (0.23) at the upper end of that range.", "The rest of the states lies in shells that aren't named, such as most elements' outer s, or in no orbital, as between the atoms. At the Fermi level it is so large that the named shells are a poor description. Most metals' empty p shells aren't projected on, so their neighbours' counts and shares take in part of that weight."]}, "run_times": {"this_property": ["Our DFT code, r²SCAN single point with density of states (16 atoms, 192 k-points, 1,344-point k-mesh for the density of states): 71 s on 16 vCPUs (Intel Xeon)."]}}